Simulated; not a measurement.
{"subject": "Diffusion of one Cu adatom on W(110) with Ni in a quarter of its top layer", "series": ["Adatoms on W(110) with Ni in a quarter of its top layer, in which the adatom changes", "Cu adatoms on W(110), with a solute in a quarter of its top layer, in which the solute changes"], "substrate": "The cell has Ni₄W₆₀ and one adatom, in 10.95 × 10.95 Å at 109°, and is 22.2 Å high. It was cut from the bcc crystal (a = 3.162 Å in r²SCAN+rVV10), with close-packed rows along x, and its lowest 32 atoms are held. The added element's arrangement is a chosen model, p(2×2), and wasn't compared with others, such as mixed, clustered or misfitted ones. The clean slab was relaxed in each semilocal method, also from one random shake, which found nothing lower by over 0.02 eV. No other reconstruction was tried, whatever the real face does.", "method": {"r²SCAN+rVV10": "Plane-wave PAW in the DFT code, with a cutoff of 510 eV (the middle of a smooth one), 3 × 3 k-points centred on Γ, Gaussian smearing of 0.15 eV extrapolated to zero, and a dipole correction. Sites and saddles were run without spin, unless a test of each found a lower magnetic state. Each site and saddle is converged to 0.03 eV/Å on DFT's own forces, and each saddle's DFT curvature along its path is negative or nearly zero, unless a doubt says otherwise. Forces had an SCF tolerance of 1e-6 eV an atom, which is looser than the default. Each energy had the default, and the program's search for lower electronic states.", "PBEsol": "Converged in the same way at its own lattice constant (-0.2%), with a cutoff of 420 eV. Its points began at r²SCAN+rVV10's, and it had no search of its own for other sites or paths.", "RPBE": "Converged in the same way at its own lattice constant (+1.1%), with a cutoff of 420 eV. Its points began at r²SCAN+rVV10's, and it had no search of its own for other sites or paths.", "search": "The learned potential PET-OMat-S v1.0.0, corrected to this case's 20 r²SCAN+rVV10 points, proposed the structures. From 14 unlike places it found 2 sites and traced 5 paths between sites, and 6 exchanges with one surface atom, of which DFT followed the lowest if it came within about 0.6 eV of the hops. Every energy here is DFT's, but which sites a saddle joins, and the stability of each point in other directions, rest on that corrected potential. An exchange that DFT didn't follow can still end far below the adatom's lowest site.", "left_out": "The energies have no zero-point or thermal part, and no spin–orbit coupling. The cell is neutral, and the surface has no defects but those named."}, "known_errors": ["No measurement on a strained, capped, alloyed or partly covered metal was compared. Against 87 measured barriers on flat faces, mostly of metals, r²SCAN+rVV10's median error is 26% (0.08 eV), more often too high than too low, which misses our mark of 20%. Between cases that share an adatom or a substrate and differ by over 0.1 eV, it has the right order in 169 of 186 pairs, with a mean error of 47% of the mean difference. The measurements have errors too, and those of different laboratories sometimes differ severalfold. On the 67 that all three have, the median errors are 25% in r²SCAN+rVV10, 26% in PBEsol and 19% in RPBE.", "Against 26 measured adsorption energies of metal atoms, nearly all on metals, r²SCAN+rVV10's median error is 26% (0.53 eV; always guessing the measured median gives 15%), and it binds too strongly in 21. That misses our mark of 10%.", "A harder search from other starts, begun on another potential, was made for 24 random cases of this sort. It changed none of 31 barriers by over 0.03 eV, and 2 more had a value in only one of the searches. Rearranged structures are only met by chance, and it met one over 0.1 eV below the usual search's lowest in 1 of those cases. In one its lowest site was 1.6 eV (20%) higher.", "In 15 random cases on flat metals, two more layers with a finer k-mesh and more vacuum changed barriers by a mean of 0.01 eV (2% of their mean size) and at most 0.03 eV, and adsorption energies by a mean of 0.04 eV (1% or less of their mean size) and at most 0.14 eV. In 1 case the larger cell gave no barrier. In one more the two cells' lowest sites were unlike structures, 2.8 eV apart.", "In 11 random cases on flat metals, a wider cell changed barriers by a mean of 0.01 eV (3% of their mean size) and at most 0.07 eV, and adsorption energies by a mean of 0.04 eV (1% of their mean size) and at most 0.11 eV. In one more the two cells' lowest sites were unlike structures, 1.1 eV apart."], "meanings": "An adsorption energy is from the clean slab and the free atom, and is negative where the atom binds. A barrier for hopping is the highest saddle on the lowest route that was found from the adatom's lowest site to a copy of it, less that site's energy. A structure counts as rearranged, and not as a site, if an atom of the slab has left its place, or if the adatom lies over 2 Å below where it would touch the slab from above (by covalent radii).", "energies_eV": {"barrier for hopping, in the easiest direction": {"r²SCAN+rVV10": 0.561, "PBEsol": 0.548, "RPBE": 0.378}, "adsorption energy": {"r²SCAN+rVV10": -4.105, "PBEsol": -4.052, "RPBE": -3.17}}, "agreement_between_methods": ["The barrier for hopping spans 0.183 eV among these 3 methods, or 37% of their mean size.", "The adsorption energy spans 0.935 eV among these 3 methods, or 25% of their mean size.", "They agree on the sign of each energy that more than one of them gives."], "rates_per_second": {"about": "At 25, 100, 250 and 400 °C, for crossing one copy of that saddle from the site that its barrier counts from, by transition-state theory with no tunnelling or recrossing. Every method takes r²SCAN+rVV10's prefactors, which treat the adatom alone, on a held slab, as a quantum harmonic oscillator. The prefactors haven't been checked against measurements, and an error of 0.1 eV in a barrier changes a rate 49-fold at 25 °C and 5.6-fold at 400 °C.", "hopping, in the easiest direction": {"prefactor": "2.5e12, 2.5e12, 2.5e12, 2.5e12 (from vibrations of 2.2, 4.1 and 5.2 THz at the site, and 3.3 and 5.8 THz across the saddle)", "r²SCAN+rVV10": "8.4e2, 6.7e4, 1.0e7, 1.6e8", "PBEsol": "1.4e3, 1.0e5, 1.3e7, 2.0e8", "RPBE": "1.0e6, 2.0e7, 5.8e8, 3.8e9", "fastest_over_slowest": "1.2e3, 3.0e2, 58, 23"}}, "routes_in_r²SCAN+rVV10": {"barrier for hopping, in the easiest direction": "Routes of this height span the whole plane. On the corrected potential one of them has 2 moves, of 2.0 and 3.5 Å, and advances by (-1.8, 5.2) Å."}, "sites_and_saddles_in_r²SCAN+rVV10": {"lowest site": {"place": "0.3 Å from a long bridge (the lattice's own site)", "nearest_neighbours_A": "1 Ni at 2.33, 1 W at 2.51, 2 W at 2.74", "height_over_the_clean_slab's_outermost_atom_A": 1.6, "most_displaced_atom_of_the_slab": "Ni, by 0.23 Å", "adatom's_Bader_charge_e": -0.22, "adatom's_Hirshfeld_moment_muB": 0.0, "change_in_the_work_function_eV": -0.08, "atoms_around_the_adatom_A": "Cu 0.00 0.00 0.00; Ni 0.88 1.24 -1.77; W -1.13 -1.59 -1.58; W 1.62 -1.55 -1.58; W -2.00 1.01 -1.58; W -0.19 -0.26 -3.70; W 3.48 1.04 -1.59; W -0.18 3.63 -1.59"}, "saddle of the hop": {"energy_over_the_lowest_site_eV": 0.561, "place": "a short bridge", "nearest_neighbours_A": "1 W at 2.47, 1 W at 2.50", "height_over_the_clean_slab's_outermost_atom_A": 2.05, "most_displaced_atom_of_the_slab": "W, by 0.05 Å", "adatom's_Bader_charge_e": -0.21, "adatom's_Hirshfeld_moment_muB": 0.0, "change_in_the_work_function_eV": -0.23, "adatom's_rough_share_of_the_motion_along_the_path": 0.99, "atoms_around_the_adatom_A": "Cu 0.00 0.00 0.00; W -1.38 -0.09 -2.05; W 1.45 -0.13 -2.03; Ni 0.51 2.49 -2.18; W -0.37 -2.68 -2.04; W -2.24 2.48 -2.04; Ni 2.33 -2.69 -2.20"}, "other site 1": {"energy_over_the_lowest_site_eV": 0.21, "place": "a threefold site", "nearest_neighbours_A": "1 Ni at 2.41, 2 W at 2.51", "height_over_the_clean_slab's_outermost_atom_A": 1.68, "most_displaced_atom_of_the_slab": "W, by 0.12 Å", "adatom's_Bader_charge_e": -0.22, "adatom's_Hirshfeld_moment_muB": 0.0, "change_in_the_work_function_eV": -0.1, "atoms_around_the_adatom_A": "Cu 0.00 0.00 0.00; Ni 1.30 -0.92 -1.81; W 0.35 1.84 -1.68; W -1.61 -0.94 -1.68; W -2.44 1.72 -1.65; W -0.57 0.40 -3.75; W 3.04 1.72 -1.67; W -0.61 -3.44 -1.67"}}, "clean_surface": {"work_function_eV": {"r²SCAN+rVV10": 4.77, "PBEsol": 4.73, "RPBE": 4.49}, "top_layer's_d_band_centre_from_the_Fermi_level_eV": {"r²SCAN+rVV10": {"Ni": -1.64, "W": -0.04}}}, "free_atom": {"moment_muB": {"r²SCAN+rVV10": 1.0, "PBEsol": 1.0, "RPBE": 1.0}}, "run_times": ["r²SCAN+rVV10 relaxation of a bulk metal in the DFT code (1 atoms): 9 s on 8 vCPUs (AMD EPYC).", "r²SCAN+rVV10 relaxation of a clean slab (64 atoms): 686 s on 16 vCPUs (AMD EPYC).", "search for sites and paths on the learned potential PET-OMat-S v1.0.0 (65 atoms): 207 s on 8 vCPUs (AMD EPYC).", "r²SCAN+rVV10 single points that steer the search in the DFT code, 5 runs (65 atoms): 81 to 385 s each on 16 vCPUs (Intel Xeon, Intel Xeon 6975P-C).", "search for sites and paths on the learned potential PET-OMat-S v1.0.0, corrected to the DFT points so far, 3 runs (65 atoms): 344 to 540 s each on 8 vCPUs (AMD EPYC).", "r²SCAN+rVV10 points that settle a minimum, and its search for lower states, in the DFT code, 2 runs (65 atoms): 781 to 1,377 s each on 16 vCPUs (Intel Xeon).", "r²SCAN+rVV10 points that settle a saddle, and its search for lower states, in the DFT code (65 atoms): 1,052 s on 16 vCPUs (Intel Xeon 6975P-C).", "r²SCAN+rVV10 single point of a clean slab, with the search for lower states, in the DFT code (64 atoms): 1,174 s on 16 vCPUs (Intel Xeon).", "r²SCAN+rVV10 states of a free atom in the DFT code (1 atoms): 30 s on 8 vCPUs (AMD EPYC).", "r²SCAN+rVV10 single points for the adatom's vibrations in the DFT code, 2 runs (65 atoms): 381 to 495 s each on 16 vCPUs (AMD EPYC 9755, Intel Xeon 6975P-C).", "PBEsol relaxation of a bulk metal in the DFT code (1 atoms): 8 s on 8 vCPUs (AMD EPYC).", "PBEsol relaxation of a clean slab, 2 runs (64 atoms): 39 to 462 s each on 16 vCPUs (AMD EPYC, AMD EPYC 9755).", "PBEsol single point of a clean slab, with the search for lower states, in the DFT code (64 atoms): 323 s on 16 vCPUs (Intel Xeon 6975P-C).", "PBEsol states of a free atom in the DFT code (1 atoms): 11 s on 8 vCPUs (AMD EPYC).", "PBEsol points that settle a minimum, and its search for lower states, in the DFT code, 2 runs (65 atoms): 296 to 743 s each on 16 vCPUs (Intel Xeon, Intel Xeon 6975P-C).", "PBEsol points that settle a saddle, and its search for lower states, in the DFT code (65 atoms): 469 s on 16 vCPUs (AMD EPYC 9755).", "RPBE relaxation of a bulk metal in the DFT code (1 atoms): 7 s on 8 vCPUs (AMD EPYC).", "RPBE relaxation of a clean slab, 2 runs (64 atoms): 30 to 217 s each on 16 vCPUs (AMD EPYC 9R45, Intel Xeon).", "RPBE single point of a clean slab, with the search for lower states, in the DFT code (64 atoms): 786 s on 16 vCPUs (Intel Xeon).", "RPBE states of a free atom in the DFT code (1 atoms): 11 s on 8 vCPUs (AMD EPYC).", "RPBE points that settle a minimum, and its search for lower states, in the DFT code, 2 runs (65 atoms): 350 to 420 s each on 16 vCPUs (AMD EPYC 9755, Intel Xeon).", "RPBE points that settle a saddle, and its search for lower states, in the DFT code (65 atoms): 247 s on 16 vCPUs (AMD EPYC)."]}